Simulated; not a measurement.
{"formula": "Ti6PtBi", "space_group": "Pm-3", "property": "a calculation that gave no result", "of": {"calculation": "magnetocrystalline anisotropy", "settings": {"functional": "r2SCAN", "self-consistent": false}}, "method": {"name": "magnetocrystalline anisotropy, for the crystal as relaxed in r²SCAN", "program": "dft"}, "caution": "The crystal's structure or ground state is in some doubt; see the notes after the results.", "structure": {"cell": {"a": 5.15}, "sites": [["Ti", "6f", 0.2372, 0, 0.5], ["Pt", "1a", 0, 0, 0], ["Bi", "1b", 0.5, 0.5, 0.5]], "relaxed_in": "r²SCAN", "starting_structure": "a calculated one from the Open Quantum Materials Database"}, "ground_state": {"method": "r²SCAN", "program": "dft", "energy_above_hull_meV_per_atom": 22, "magnetic_order": "antiferromagnetic", "kind_of_order_is_decided_in_this_method": false}, "notes_on_the_results": {"notes": ["The anisotropy is not settled, since the spins' response to spin–orbit coupling could not be solved.", "The remaining notes are on the crystal's structure and ground state.", "The magnetic order is undecided, since the lowest states are too close to rank with confidence. Only some starts reach its moments, and DFT often gives such a metal moments that the real one lacks, so this one's may not be real."]}, "run_times": {"this_calculation": ["r²SCAN single point with force-theorem magnetic anisotropy, stopped by an error (16 atoms, 175 k-points, spin-polarised): 68 s on 16 vCPUs (AMD EPYC)."]}}